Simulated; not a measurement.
{"formula": "Ta2Te3Se", "space_group": "P-6m2", "property": "plasma frequency and Fermi velocity", "method": {"name": "r²SCAN+rVV10", "program": "The DFT code and BoltzTraP2 26.3.1", "known_error": "In our tests on 28 metals, its plasma frequencies missed the measured ones by 13% in the median and were mostly too high, most of all in the magnets Fe and FeSn, at 1.7 and 2.6 times the measured."}, "notes": ["BoltzTraP2 interpolated the bands from 247 irreducible k-points. The sums over the Fermi surface are at 300 K, without spin–orbit coupling. The plasma frequency is Drude's, unscreened. All electrons are taken to have one mean free path λ, which isn't calculated. Correlations that make electrons heavier are left out.", "These are the figures of the magnetic order that is given, and can change much with that order.", "The remaining notes are on the crystal's structure and ground state.", "The magnetic orders were compared without spin–orbit coupling, which is strong on Ta, and can change which is lowest.", "r²SCAN+rVV10 can give a metal moments that are too large, or that the real one lacks, and can choose the wrong order."], "caution": "The crystal's structure or ground state is in some doubt; see the notes after the results.", "structure": {"cell": {"a": 3.621, "c": 27.703}, "sites": [["Ta", "1a", 0, 0, 0], ["Ta", "1b", 0, 0, 0.5], ["Ta", "2h", "1/3", "2/3", 0.2435], ["Te", "2g", 0, 0, 0.177], ["Te", "2g", 0, 0, 0.3101], ["Te", "2h", "1/3", "2/3", 0.4335], ["Se", "2h", "1/3", "2/3", 0.0583]], "relaxed_in": "r²SCAN+rVV10", "starting_structure": "a calculated one from the Alexandria database"}, "values": {"plasma_frequency_eV": 2.06, "rms_fermi_velocity_1e5_m_per_s": 3.13, "resistivity_times_mean_free_path_1e-16_ohm_m2": 38.6, "lowest_plasma_frequency_eV": 1.04, "highest_plasma_frequency_eV": 2.41, "resistivity_times_mean_free_path_along_best_axis_1e-16_ohm_m2": 27.6, "resistivity_times_mean_free_path_along_worst_axis_1e-16_ohm_m2": 197, "spin_polarisation_of_current_percent": -10}, "ground_state": {"method": "r²SCAN+rVV10", "program": "dft", "energy_above_hull_meV_per_atom": 38, "magnetic_order": "ferromagnetic", "kind_of_order_is_decided_in_this_method": false}, "notes_on_the_results": {"notes": ["The plasma frequency is 2.41 eV in the ab plane and 1.04 along c, with a root mean square of 2.06.", "The resistivity times λ is 27.6 × 10⁻¹⁶ Ω m² in the ab plane and 197 along c, with a harmonic mean of 38.6.", "The mean plasma frequency is 1.38 eV for the majority spin and 1.52 eV for the minority spin, which add in squares. In these sums the two spins have 0.17 and 0.27 states per eV and atom, with root-mean-square velocities of 3.39 and 2.95 × 10⁵ m/s. With one relaxation time, the current's spin polarisation is 10%, in favour of the minority spin.", "The remaining notes are on the crystal's structure and ground state.", "The crystal's relaxation began in space group P3m1 with 12 atoms in the primitive cell, and ended within 0.03 Å of the higher symmetry of space group P-6m2.", "The magnetic order is undecided, since the lowest states are too close to rank with confidence.", "The Ta ions lie on a symmetry axis and, by a rough count from the net moment, may have their d level partly filled, and no run started from a Jahn–Teller distortion that alternates from ion to ion. So r²SCAN+rVV10 could have missed a gap that needs such a distortion, or an order of the orbitals or charges.", "Spin–orbit coupling takes the ground state's density of states at the Fermi level from 0.43 to 0.63 per eV per atom. So large a change may come from a sharp peak, and is then unreliable."]}, "run_times": {"this_property": ["r²SCAN+rVV10 single point with band energies, 5 runs (12 atoms, 392 k-points, spin-polarised): from 27 s (bands at 91 k-points) to 3.6 min (bands at 320 k-points) on 16 vCPUs, summing to 8.6 min.", "BoltzTraP2, band interpolation and Boltzmann transport, 3 runs (12 atoms, 16 bands): from 4 s (42 irreducible k-points) to 4 s (247 irreducible k-points) on 4 vCPUs (AMD EPYC), summing to 12 s.", "Together these used 2.3 vCPU-hours."]}}